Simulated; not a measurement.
{"formula": "Y2(SeO3)3", "space_group": "P6_3/m", "property": "spin–orbit splittings at the band edges", "method": {"name": "r²SCAN with spin–orbit coupling", "program": "dft", "known_error": "In our tests on 11 semiconductors with no atom heavier than tellurium, r²SCAN's split-off energies were typically 5% under the measured ones (in Carrier and Wei, arXiv:cond-mat/0403409), while its gaps are usually too narrow, and its spin splittings have had only one test against measurement (Sakano et al., arXiv:1205.3005)."}, "notes": ["The bands, and so the gap, were made self-consistent with spin–orbit coupling, with no atom moved.", "The crystal has an inversion, which with time reversal keeps every level twofold, so no band's spins are split.", "The remaining notes are on the crystal's structure and ground state.", "The gap in r²SCAN is typically 20 to 30% too narrow, by our tests."], "caution": "The crystal's structure or ground state is in some doubt; see the notes after the results.", "values": {"r²SCAN_gap_without_the_coupling_eV": 5.17, "r²SCAN_gap_with_the_coupling_eV": 5.16, "valence_top_at": "H", "conduction_bottom_at": "Γ", "valence_spin_splitting_meV": 0, "valence_spin_splitting_coefficient_α_eV_Å": 0, "conduction_spin_splitting_meV": 0, "conduction_spin_splitting_coefficient_α_eV_Å": 0}, "structure": {"cell": {"a": 8.57, "c": 8.173}, "sites": [["Y", "4f", "1/3", "2/3", 0.0388], ["Se", "6h", 0.297, 0.0279, 0.25], ["O", "6h", 0.1403, 0.4916, 0.25], ["O", "12i", 0.1503, 0.7334, 0.5884]], "relaxed_in": "r²SCAN", "starting_structure": "a guess, made by putting other elements into another crystal's structure, and relaxing or resizing it with learned potentials"}, "ground_state": {"method": "r²SCAN", "program": "dft", "energy_above_hull_meV_per_atom": 48, "magnetic_order": "none"}, "notes_on_the_results": {"notes": ["Without the coupling, neither edge is a threefold level that lies clear of the other bands, so no split-off energy is given.", "The remaining notes are on the crystal's structure and ground state.", "The crystal lies 48 meV per atom above another structure of this formula, one built by analogy with a form of Ho₂Se₃O₉, in space group P-1."]}, "run_times": {"this_property": ["r²SCAN+SOC single point with band energies (28 atoms, 3×3×3 k-mesh, with a search for the band edges over many further k-points): 20 s on 16 vCPUs (AMD EPYC)."]}}